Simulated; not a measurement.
{"formula": "IrGe4", "space_group": "Ccce", "property": "electric field gradients and quadrupole couplings", "method": {"name": "r²SCAN", "program": "dft", "known_error": "These runs use's own PAW data, which differ from the ground state's."}, "notes": ["The gradients are for atoms at rest. Vzz is the tensor's principal value of largest size. A coupling is the size of eQVzz/h, for the isotope's tabulated quadrupole moment Q (Stone, IAEA, INDC(NDS)-0833, 2021).", "Spin–orbit coupling is left out, which can move the gradients at and beside Ir. In our tests it moved some heavy elements' by next to nothing, and Bi's in Bi₂Se₃ by over half."], "caution": "Some of these results are doubtful; see the notes after them.", "values": {"sites": {"Ir": {"Vzz_1e21_V_per_m2": 16.6, "asymmetry": 0.38, "Vzz_axis": "along b", "isotope": "191Ir", "quadrupole_coupling_size_MHz": 328, "highest_NQR_line_MHz": 168}, "Ge": {"Vzz_1e21_V_per_m2": -5.41, "asymmetry": 0.71, "isotope": "73Ge", "quadrupole_coupling_size_MHz": 25.6, "highest_NQR_line_MHz": 4.09}}}, "structure": {"origin_choice": 2, "cell": {"a": 6.006, "b": 9.626, "c": 5.993}, "sites": [["Ir", "4a", 0, 0.25, 0.25], ["Ge", "16i", 0.1592, 0.1253, 0.5968]], "relaxed_in": "r²SCAN", "starting_structure": "a guess, made by putting other elements into a known structure and scaling its cell"}, "ground_state": {"method": "r²SCAN", "program": "dft", "energy_above_hull_meV_per_atom": 139, "magnetic_order": "none"}, "notes_on_the_results": {"notes": ["By Löwdin's projections in the DFT code, Ir's d orbitals hold 8.02 electrons, and dxy + dx²−y² − (dxz + dyz)/2 − dz² is −0.22, with z along the axis of Vzz. These counts move charge from anions to cations, so they compare only between sites with like neighbours, and to about 0.03 electron. A positive imbalance makes Vzz more positive, but uneven p orbitals, which aren't counted, often outweigh it.", "The gradient at Ir is less sure than the known error says.", "At Ge, a coarser mesh of k-points may change the gradient by up to a quarter, or by 0.04 × 10²¹ V/m² where it is small.", "The remaining notes are on the crystal's structure and ground state.", "Another structure of this formula, one from the Materials Project in space group P3_121, lies 101 meV per atom below the crystal."]}, "run_times": {"this_property": ["r²SCAN single point with electric field gradients (10 atoms, 2,400 k-points): 70 s on 4 vCPUs (Intel Xeon).", "r²SCAN single point with electric field gradients on a coarser k-mesh as a check (10 atoms, 11×11×11 k-mesh): 42 s on 4 vCPUs (Intel Xeon).", "r²SCAN single point (10 atoms, 480 k-points): 37 s on 4 vCPUs (AMD EPYC).", "Together these used 9.9 vCPU-minutes."]}}